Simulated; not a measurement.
{"series": "Wet etching of SiF₃–OSi(OH)₂F, with 3 further water molecules", "what_changes": "the etchant", "about": "These values are gathered from the members' own records, and the series may have further members that aren't given here. A pair of members is compared in the methods that have both. The methods disagree on it if two put it in opposite orders, each by more than any stated margin, and it's otherwise too close to tell if one is within that margin. Signs are counted likewise. A percentage is null where the mean size is within the margin. Agreement between methods doesn't show that they're right.", "quantities": [{"quantity": "the free-energy barrier at 25 °C, in kJ/mol, as the largest rise from the separate reactants, their complex or an intermediate", "methods_and_checks": ["Each cluster is a free molecule, whose name gives the bond that breaks after a dash, or as atoms 1 and 2 of its SMILES, and one step's rate isn't a film's etch rate. The functionals' values are def2-TZVPD single points by PySCF 2.15.1, in SMD water unless another continuum is named, on B3LYP-D4's structures, which a learned potential proposed, and with B3LYP-D4's vibrations. Any CCSD(T) is Psi4 1.11's DLPNO, with MP2's correction to the basis limit and ωB97M-V's solvation. The separate reactants are the cluster alone, and the etchant with its waters, each at 1 mol/L but for water, which is pure. Every method's barrier is along the path whose top is the lowest found by ωB97M-V, though it may start from a minimum beside that path, and every method's highest free energy is on that same path, which needn't be the lowest by the other methods. These calculations missed their check against measurements. ωB97M-V's barriers are 13 kJ/mol (17%) off on average for molecules in water, and order 49 of 53 clearly different pairs rightly, but its differences are about as far off as the measured ones are large. Against films' etch rates it's 27 kJ/mol (30%) off for Si, Ge and their compounds, and 44 (54%) too low for metals' oxides. It orders only 24 of 35 clear pairs of films rightly, and wrongly makes nitride faster than silica in dilute HF, and Ge slower than Si in H₂O₂.", {"for": ["OH⁻", "H₃O⁺ (hydrolysis)", "water, helped by H₃PO₄"], "about": "Water's own path also runs in such a bath, so a barrier above water's doesn't mean that this etchant slows the step."}, {"for": ["H₃O⁺ (hydrolysis)"], "about": "H₃O⁺ has to stay beside the bond, and one of its own few waters attacks, so its barrier is probably higher than in a bath. "}, {"for": ["HF with H₃O⁺"], "about": "The etchant's parts start together, and the cost of bringing them together from a dilute bath is left out."}], "members": [{"member": "water", "note": "Associative.", "ωB97M-V": 22.7, "PBE0-D3(BJ)": 25.3, "r²SCAN-D4": 22.6, "LC-ωPBE-D3(BJ)": 27.8, "ωB97M-V in C-PCM": 29.0}, {"member": "OH⁻", "note": "Associative. Its record lists a doubt.", "ωB97M-V": 70.2, "PBE0-D3(BJ)": 69.2, "r²SCAN-D4": 58.8, "LC-ωPBE-D3(BJ)": 65.4, "ωB97M-V in C-PCM": 79.0}, {"member": "H₃O⁺ (hydrolysis)", "note": "Associative.", "PBE0-D3(BJ)": 68.0, "r²SCAN-D4": 62.3, "LC-ωPBE-D3(BJ)": 72.4}, {"member": "HF", "note": "Associative.", "ωB97M-V": 21.4, "PBE0-D3(BJ)": 25.5, "r²SCAN-D4": 22.4, "LC-ωPBE-D3(BJ)": 24.0, "ωB97M-V in C-PCM": 31.2}, {"member": "F⁻", "note": "Associative.", "ωB97M-V": 45.8, "PBE0-D3(BJ)": 49.1, "r²SCAN-D4": 37.4, "LC-ωPBE-D3(BJ)": 43.5, "ωB97M-V in C-PCM": 50.9}, {"member": "HF₂⁻", "note": "Associative.", "ωB97M-V": 20.5, "PBE0-D3(BJ)": 29.3, "r²SCAN-D4": 22.7, "LC-ωPBE-D3(BJ)": 25.7, "ωB97M-V in C-PCM": 24.8}, {"member": "HF with H₃O⁺", "note": "Associative. Its zero leaves out the coming together of HF and H₃O⁺ from a dilute bath, whose free energy is +21 kJ/mol by ωB97M-V at 1 mol/L, from three waters round each.", "ωB97M-V": 41.1, "PBE0-D3(BJ)": 52.3, "r²SCAN-D4": 42.5, "LC-ωPBE-D3(BJ)": 48.6, "ωB97M-V in C-PCM": 62.6}, {"member": "H₃PO₄", "note": "Associative.", "ωB97M-V": 37.9, "PBE0-D3(BJ)": 43.5, "r²SCAN-D4": 37.8, "LC-ωPBE-D3(BJ)": 39.2, "ωB97M-V in C-PCM": 48.7}, {"member": "water, helped by H₃PO₄", "note": "Associative. Its record lists a doubt.", "ωB97M-V": 39.0, "PBE0-D3(BJ)": 39.8, "r²SCAN-D4": 36.4, "LC-ωPBE-D3(BJ)": 41.4, "ωB97M-V in C-PCM": 51.6}]}, {"quantity": "the path's highest free energy above the separate reactants at 25 °C, in kJ/mol", "methods_and_checks": ["Each cluster is a free molecule, whose name gives the bond that breaks after a dash, or as atoms 1 and 2 of its SMILES, and one step's rate isn't a film's etch rate. The functionals' values are def2-TZVPD single points by PySCF 2.15.1, in SMD water unless another continuum is named, on B3LYP-D4's structures, which a learned potential proposed, and with B3LYP-D4's vibrations. Any CCSD(T) is Psi4 1.11's DLPNO, with MP2's correction to the basis limit and ωB97M-V's solvation. The separate reactants are the cluster alone, and the etchant with its waters, each at 1 mol/L but for water, which is pure. Every method's barrier is along the path whose top is the lowest found by ωB97M-V, though it may start from a minimum beside that path, and every method's highest free energy is on that same path, which needn't be the lowest by the other methods. These calculations missed their check against measurements. ωB97M-V's barriers are 13 kJ/mol (17%) off on average for molecules in water, and order 49 of 53 clearly different pairs rightly, but its differences are about as far off as the measured ones are large. Against films' etch rates it's 27 kJ/mol (30%) off for Si, Ge and their compounds, and 44 (54%) too low for metals' oxides. It orders only 24 of 35 clear pairs of films rightly, and wrongly makes nitride faster than silica in dilute HF, and Ge slower than Si in H₂O₂.", {"for": ["OH⁻", "H₃O⁺ (hydrolysis)", "water, helped by H₃PO₄"], "about": "Water's own path also runs in such a bath, so a barrier above water's doesn't mean that this etchant slows the step."}, {"for": ["H₃O⁺ (hydrolysis)"], "about": "H₃O⁺ has to stay beside the bond, and one of its own few waters attacks, so its barrier is probably higher than in a bath. "}, {"for": ["HF with H₃O⁺"], "about": "The etchant's parts start together, and the cost of bringing them together from a dilute bath is left out."}], "members": [{"member": "water", "ωB97M-V": 20.5, "PBE0-D3(BJ)": 22.1, "r²SCAN-D4": 15.4, "LC-ωPBE-D3(BJ)": 23.1, "ωB97M-V in C-PCM": 29.0}, {"member": "OH⁻", "ωB97M-V": -27.9, "PBE0-D3(BJ)": -21.9, "r²SCAN-D4": -30.6, "LC-ωPBE-D3(BJ)": -18.8, "ωB97M-V in C-PCM": -25.1}, {"member": "H₃O⁺ (hydrolysis)", "PBE0-D3(BJ)": 68.0, "r²SCAN-D4": 62.3, "LC-ωPBE-D3(BJ)": 72.4}, {"member": "HF", "ωB97M-V": 21.4, "PBE0-D3(BJ)": 21.4, "r²SCAN-D4": 15.4, "LC-ωPBE-D3(BJ)": 24.0, "ωB97M-V in C-PCM": 31.2}, {"member": "F⁻", "ωB97M-V": 7.8, "PBE0-D3(BJ)": 4.9, "r²SCAN-D4": -3.5, "LC-ωPBE-D3(BJ)": 14.7, "ωB97M-V in C-PCM": 3.6}, {"member": "HF₂⁻", "ωB97M-V": 13.4, "PBE0-D3(BJ)": 12.7, "r²SCAN-D4": 2.0, "LC-ωPBE-D3(BJ)": 22.0, "ωB97M-V in C-PCM": 9.0}, {"member": "HF with H₃O⁺", "ωB97M-V": 41.1, "PBE0-D3(BJ)": 52.3, "r²SCAN-D4": 42.5, "LC-ωPBE-D3(BJ)": 48.6, "ωB97M-V in C-PCM": 62.6}, {"member": "H₃PO₄", "ωB97M-V": 36.4, "PBE0-D3(BJ)": 38.7, "r²SCAN-D4": 28.7, "LC-ωPBE-D3(BJ)": 34.8, "ωB97M-V in C-PCM": 48.7}, {"member": "water, helped by H₃PO₄", "ωB97M-V": 38.6, "PBE0-D3(BJ)": 37.2, "r²SCAN-D4": 29.4, "LC-ωPBE-D3(BJ)": 38.6, "ωB97M-V in C-PCM": 51.6}]}, {"quantity": "the free energy of the whole reaction with the neutral reagent, between separate molecules with no explicit water at 25 °C, in kJ/mol", "methods_and_checks": ["Each cluster is a free molecule, whose name gives the bond that breaks after a dash, or as atoms 1 and 2 of its SMILES, and one step's rate isn't a film's etch rate. The functionals' values are def2-TZVPD single points by PySCF 2.15.1, in SMD water unless another continuum is named, on B3LYP-D4's structures, which a learned potential proposed, and with B3LYP-D4's vibrations. Any CCSD(T) is Psi4 1.11's DLPNO, with MP2's correction to the basis limit and ωB97M-V's solvation. The separate reactants are the cluster alone, and the etchant with its waters, each at 1 mol/L but for water, which is pure.", "Against eight measured equilibria, ωB97M-V's net reactions are 28 kJ/mol (109%) too favourable for the four in which HF replaces a borate's OH, and 6 (47%) off on average for the rest.", {"for": ["HF"], "about": "Against the NBS tables (Wagman et al., J. Phys. Chem. Ref. Data 11, Suppl. 2, 1982), ωB97M-V in SMD hydrates a lone HF 14 kJ/mol (43%) too weakly, and a water 4 kJ/mol (16%) too strongly, which by itself makes the side with HF too high."}], "members": [{"member": "water", "ωB97M-V": -4.3, "PBE0-D3(BJ)": -3.7, "r²SCAN-D4": -4.2, "LC-ωPBE-D3(BJ)": -2.7, "CCSD(T)": -1.4, "ωB97M-V in C-PCM": -3.3}, {"member": "HF", "ωB97M-V": -16.0, "PBE0-D3(BJ)": -14.4, "r²SCAN-D4": -19.0, "LC-ωPBE-D3(BJ)": -12.2, "CCSD(T)": -15.8, "ωB97M-V in C-PCM": -12.6}, {"member": "H₃PO₄", "ωB97M-V": 20.1, "PBE0-D3(BJ)": 20.3, "r²SCAN-D4": 20.7, "LC-ωPBE-D3(BJ)": 20.3, "CCSD(T)": 21.1, "ωB97M-V in C-PCM": 21.9}], "agreement": {"margin": 4.0, "all methods": {"on_each_member's_sign": {"agree": 2, "disagree": 0, "too_close_to_tell": 1}, "on_each_pair's_order": {"agree": 3, "disagree": 0}}, "PBE0-D3(BJ) against ωB97M-V": {"on_each_member's_sign": {"agree": 2, "disagree": 0, "too_close_to_tell": 1}, "on_each_pair's_order": {"agree": 3, "disagree": 0}, "mean_difference": 0.8, "mean_absolute_difference_as_percent_of_the_mean_size": 5.9, "mean_absolute_difference_in_changes_between_members_as_percent_of_their_mean_size": 3.9}, "r²SCAN-D4 against ωB97M-V": {"on_each_member's_sign": {"agree": 3, "disagree": 0}, "on_each_pair's_order": {"agree": 3, "disagree": 0}, "mean_difference": -0.767, "mean_absolute_difference_as_percent_of_the_mean_size": 9.2, "mean_absolute_difference_in_changes_between_members_as_percent_of_their_mean_size": 10.0}, "LC-ωPBE-D3(BJ) against ωB97M-V": {"on_each_member's_sign": {"agree": 2, "disagree": 0, "too_close_to_tell": 1}, "on_each_pair's_order": {"agree": 3, "disagree": 0}, "mean_difference": 1.87, "mean_absolute_difference_as_percent_of_the_mean_size": 13.9, "mean_absolute_difference_in_changes_between_members_as_percent_of_their_mean_size": 10.0}, "CCSD(T) against ωB97M-V": {"on_each_member's_sign": {"agree": 2, "disagree": 0, "too_close_to_tell": 1}, "on_each_pair's_order": {"agree": 3, "disagree": 0}, "mean_difference": 1.37, "mean_absolute_difference_as_percent_of_the_mean_size": 10.1, "mean_absolute_difference_in_changes_between_members_as_percent_of_their_mean_size": 7.5}, "ωB97M-V in C-PCM against ωB97M-V": {"on_each_member's_sign": {"agree": 2, "disagree": 0, "too_close_to_tell": 1}, "on_each_pair's_order": {"agree": 3, "disagree": 0}, "mean_difference": 2.07, "mean_absolute_difference_as_percent_of_the_mean_size": 15.3, "mean_absolute_difference_in_changes_between_members_as_percent_of_their_mean_size": 6.6}}}]}